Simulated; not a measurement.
{"formula": "BiInSnBr6", "space_group": "P-31c", "property": "band gap", "method": {"name": "HSE06, without phonons or spin–orbit coupling, but for the values that name the coupling", "program": "dft", "known_error": "In our tests on 56 compounds of Tl, Pb or Bi, HSE06 without spin–orbit coupling missed the measured gap by 0.5 eV on average, and was usually too wide."}, "notes": ["The change that spin–orbit coupling makes to the gap is from HSE06 made self-consistent with it.", "In our tests on 16 gaps under 4 eV, HSE06 with the coupling was 0.2 eV narrower than measured on average, and it can be 1 eV narrower in an ionic crystal."], "structure": {"cell": {"a": 7.457, "c": 13.749}, "sites": [["Bi", "2c", "1/3", "2/3", 0.25], ["In", "2b", 0, 0, 0], ["Sn", "2d", "2/3", "1/3", 0.25], ["Br", "12i", 0.011, 0.367, 0.1269]], "relaxed_in": "r²SCAN+rVV10", "starting_structure": "a calculated one from the Alexandria database"}, "values": {"band_gap_eV": 2.05, "gap_type": "direct", "valence_top_at": "Γ", "conduction_bottom_at": "Γ", "least_direct_gap_eV": 2.05, "band_gap_with_spin_orbit_eV": 1.23, "least_direct_gap_with_spin_orbit_eV": 1.23}, "ground_state": {"method": "r²SCAN+rVV10", "program": "dft", "energy_above_hull_meV_per_atom": 78, "band_gap_eV": 1.68, "band_gap_with_spin_orbit_eV": 0.9, "magnetic_order": "none"}, "run_times": {"this_property": ["HSE06 single point with band energies (18 atoms, 18 k-points, bands at 3 k-points): 25 s on 32 vCPUs (Intel Xeon).", "HSE06 single point (18 atoms, 12 k-points): 24 s on 16 vCPUs (Intel Xeon).", "HSE06+SOC single point (18 atoms, 12 k-points): 75 s on 32 vCPUs (Intel Xeon).", "Together these used 60 vCPU-minutes."]}}